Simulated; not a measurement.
{"material": "amorphous SiO₂/largely crystalline HfO₂ with an oxide layer of U, at 3.6×10¹⁴ cations/cm²", "family": "thinner and thicker dipole layers between amorphous silica and largely crystalline hafnia", "design": {"dopant": "U", "codopant": null, "share": 50, "cations": 4}, "added_cations_1e14_per_cm2": {"U": 3.63}, "method": "Learned potentials made this structure. NEP89 quenched the two films, and PET-MAD relaxed them, and then, with every mass set to 25 u, melted the middle of the stack at 5000 K, held it at 3200 K for 4.5 ps, cooled it to 1400 K in 9 ps and then to 100 K, and relaxed it. r²SCAN at 500 eV (PAW, Γ point, dipole correction) then relaxed it for up to 12 steps, towards 0.12 eV/Å. Atoms tagged 0 stayed where the potentials put them, and those tagged 2 moved as one body. The undoped stacks' and crystalline oxides' values were calculated beforehand in the DFT code, with the same PAW files. A threshold shift is the vacuum step of a blank, which is the same stack with a layer of HfO₂, less this stack's. The blank's layer has as many cations as this one. What HSE06 adds to the blank is taken from a blank with eight. No cell was tested for whether bonds still join the silica to the hafnia.", "check_against_measurements": "At this dose the method failed its check. With La, Al and Y, mean shifts from the blank were 0.165 V off, where predicting no shift gives 0.166, though the three came out in the measured order. From the stack with no layer, which wasn't the check's zero, they were 0.05 V off. The measured values were interpolated or scaled from other doses, and the other elements and quantities are unchecked at this one. No measured shift was compared for U.", "limits": "There is no silicon channel, gate metal or fixed charge, and the layer was put at the interface by hand. The potentials have no explicit long-range electrostatics. PET-MAD's energies favour large dipoles more than r²SCAN's do, so it probably exaggerates differences between layers. The slab's free faces can set its gap. The melt's height is fixed by an assumed volume for each oxide, which the added thickness mostly repeats.", "note": "This is one small glass. Its step scatters from glass to glass by 0.6 to 1.2 V, depending on the layer, so only the mean of many is a prediction. A state's shares are as the DFT code divides it among the atoms, and another division would give other shares.", "zero_of_the_shifts": "The blank only adds HfO₂ to HfO₂, which should shift nothing, yet its vacuum step lies 0.21 ± 0.05 V from that of the stack with no layer, for an unknown cause. So the zero of these shifts is unsure by about that much, and those from the blank were mostly more negative than the measured ones.", "threshold_shift_of_all_cells_V": {"mean": -0.295, "standard_error": 0.068, "cells": 122, "mean_from_the_stack_with_no_layer": -0.094}, "r2SCAN": {"vacuum_step_hafnia_less_silica_eV": -1.453, "slab_gap_eV": 1.543, "highest_filled_state_shares": {"O": 0.94, "Si": 0.0, "Hf": 0.04, "U": 0.02}, "lowest_empty_state_shares": {"O": 0.13, "Si": 0.0, "Hf": 0.01, "U": 0.86}, "threshold_shift_V": 0.124, "largest_force_left_eV_per_angstrom": 0.096, "dopants": {"U": {"effective_coordination_number": 3.94, "oxygen_bond_angstrom": 1.979, "share_of_its_oxygens_on_Si": 0.11, "share_of_its_oxygens_on_Hf": 0.67}}, "Si_O_Si_bridges": 45, "oxygens_on_one_Si": 6, "O_O_bonds": 0}, "structure_from_the_learned_potentials": {"cell_angstrom": [10.5, 10.5, 28.0], "elements": "O Si O O Si O O O Si O O O Si Si O O Si O O Si Si Si O O O O O O O Si Si O O Si O Si Si O Si O O O O O O O Si O O Si O Si O Si O Si O O O Si O O O Si O O Si Si O O O O O O Hf O O Hf O Hf O Hf O O Hf O O O O O O Hf O O Hf Hf O O Hf O Hf O O O O O O Hf Hf Hf O Hf O Hf Hf O Hf O O O O Hf O O O Hf Hf O O Hf O O O Hf O O Hf O O O Hf O O O O U U O O O O O O O O O O U O U", "tags": "1110100111100111100000000110110111001101000010001111101001101001000010112221222212112121221121211111221121111122211211221122122112221211122212211111111111111111", "positions_angstrom": [[0.93, 9.542, 11.775], [10.328, 2.096, 14.157], [5.979, 6.202, 8.907], [5.727, 4.44, 7.163], [4.273, 8.285, 11.511], [9.86, 3.636, 5.764], [4.069, 10.345, 7.502], [7.546, 7.988, 10.388], [0.797, 0.671, 11.663], [7.038, 4.08, 9.651], [5.748, 8.305, 12.219], [3.89, 1.062, 5.16], [5.192, 7.603, 5.948], [6.256, 1.327, 10.716], [0.917, 5.202, 10.077], [3.19, 5.825, 8.996], [1.641, 6.292, 9.134], [2.062, 2.992, 5.512], [9.553, 6.292, 5.922], [6.739, 4.906, 8.321], [4.602, 10.347, 5.957], [10.162, 10.208, 6.39], [0.714, 2.523, 7.7], [4.682, 3.587, 5.076], [3.867, 2.398, 7.418], [10.18, 6.999, 11.536], [2.238, 1.322, 12.066], [0.279, 1.008, 5.592], [9.064, 2.519, 9.113], [8.472, 8.621, 9.217], [3.622, 2.554, 5.799], [1.442, 7.77, 9.824], [4.922, 1.659, 11.609], [7.142, 8.922, 11.68], [6.201, 0.14, 6.124], [4.479, 6.776, 8.791], [0.308, 8.356, 10.857], [0.456, 1.227, 10.177], [4.22, 1.172, 8.444], [3.2, 1.07, 9.678], [7.399, 4.626, 5.188], [4.439, 8.884, 5.25], [8.222, 4.952, 7.635], [5.248, 6.187, 5.153], [5.703, 1.385, 9.15], [1.017, 6.368, 7.629], [5.783, 4.693, 5.571], [9.318, 7.638, 8.257], [1.614, 7.861, 17.304], [0.057, 5.386, 11.453], [3.777, 9.813, 11.564], [3.551, 0.866, 11.263], [10.256, 1.172, 12.806], [8.778, 4.847, 6.088], [6.792, 10.345, 11.003], [7.301, 9.563, 6.627], [8.658, 9.953, 5.848], [0.932, 5.085, 12.784], [3.469, 7.427, 12.599], [10.303, 7.266, 7.013], [7.5, 2.254, 11.196], [10.142, 0.188, 7.944], [4.367, 7.405, 7.318], [8.32, 3.343, 10.314], [7.586, 9.566, 8.23], [0.325, 8.695, 6.359], [10.347, 1.604, 8.711], [0.586, 2.57, 6.084], [9.274, 4.355, 11.188], [6.732, 8.081, 6.225], [9.658, 9.25, 10.123], [4.368, 7.878, 9.964], [8.641, 9.345, 20.91], [5.142, 6.622, 21.109], [1.643, 8.096, 22.495], [8.553, 2.902, 16.997], [3.384, 1.7, 22.919], [10.389, 0.26, 21.389], [5.135, 4.093, 20.913], [10.389, 5.509, 21.396], [5.508, 2.825, 16.912], [5.144, 8.095, 22.5], [10.096, 8.01, 18.802], [5.864, 7.527, 14.761], [6.89, 0.258, 21.396], [2.656, 9.17, 14.662], [6.888, 1.698, 22.924], [6.718, 7.922, 18.623], [10.392, 9.391, 22.862], [1.64, 6.622, 21.107], [10.107, 1.047, 15.406], [6.61, 6.852, 16.688], [1.639, 1.372, 21.103], [3.372, 2.853, 18.383], [8.636, 2.845, 22.5], [1.674, 4.933, 14.635], [3.401, 5.23, 19.279], [5.131, 5.551, 17.386], [8.399, 9.049, 18.719], [3.968, 1.036, 15.102], [1.636, 2.844, 22.496], [6.895, 9.392, 22.872], [7.244, 0.225, 15.15], [1.661, 0.318, 17.26], [3.392, 6.952, 22.919], [4.715, 8.057, 16.871], [6.876, 5.128, 19.332], [10.386, 1.296, 17.588], [8.576, 4.053, 18.853], [1.718, 9.331, 18.752], [10.388, 1.697, 22.92], [3.39, 5.509, 21.394], [8.641, 6.622, 21.108], [5.154, 4.026, 18.719], [1.66, 3.859, 18.82], [8.639, 1.375, 21.107], [0.02, 6.524, 17.533], [10.479, 0.028, 19.224], [3.394, 9.394, 22.871], [10.393, 6.949, 22.923], [8.228, 8.184, 16.581], [8.708, 4.453, 15.579], [5.147, 9.342, 20.914], [5.14, 1.371, 21.11], [1.203, 2.839, 16.986], [8.643, 8.095, 22.497], [6.889, 5.507, 21.397], [8.636, 0.137, 17.377], [7.127, 5.448, 15.315], [3.389, 0.258, 21.393], [6.88, 4.14, 22.874], [1.646, 9.343, 20.91], [10.399, 5.295, 19.233], [5.136, 2.846, 22.499], [8.623, 5.563, 17.421], [3.239, 3.828, 15.469], [5.028, 9.217, 18.784], [8.63, 4.094, 20.916], [6.894, 6.948, 22.925], [1.636, 4.093, 20.913], [3.313, 6.592, 17.582], [10.382, 4.14, 22.87], [3.385, 4.143, 22.871], [1.683, 5.315, 17.418], [3.409, 7.954, 19.071], [4.11, 8.172, 14.603], [2.894, 2.021, 16.175], [8.153, 9.053, 12.923], [10.314, 2.755, 19.01], [10.445, 5.532, 15.515], [5.295, 0.125, 17.275], [3.392, 10.445, 19.293], [10.259, 8.702, 14.814], [1.237, 2.855, 14.402], [6.857, 10.455, 19.263], [6.895, 2.655, 18.979], [2.972, 6.426, 15.299], [8.759, 9.646, 14.926], [9.119, 3.159, 14.139], [6.785, 1.398, 17.32]]}, "structure_after_r2SCAN": {"cell_angstrom": [10.5, 10.5, 28.0], "elements": "O Si O O Si O O O Si O O O Si Si O O Si O O Si Si Si O O O O O O O Si Si O O Si O Si Si O Si O O O O O O O Si O O Si O Si O Si O Si O O O Si O O O Si O O Si Si O O O O O O Hf O O Hf O Hf O Hf O O Hf O O O O O O Hf O O Hf Hf O O Hf O Hf O O O O O O Hf Hf Hf O Hf O Hf Hf O Hf O O O O Hf O O O Hf Hf O O Hf O O O Hf O O Hf O O O Hf O O O O U U O O O O O O O O O O U O U", "tags": "1110100111100111100000000110110111001101000010001111101001101001000010112221222212112121221121211111221121111122211211221122122112221211122212211111111111111111", "positions_angstrom": [[0.952, 9.468, 11.733], [9.627, 1.637, 13.976], [5.97, 6.188, 8.932], [5.727, 4.44, 7.163], [4.148, 8.252, 11.447], [9.86, 3.636, 5.764], [4.069, 10.345, 7.502], [7.485, 7.92, 10.288], [0.712, 0.585, 11.611], [6.961, 4.0, 9.607], [5.62, 8.077, 12.108], [3.89, 1.062, 5.16], [5.192, 7.603, 5.948], [6.175, 1.266, 10.724], [0.895, 5.152, 10.073], [3.192, 5.813, 9.016], [1.631, 6.249, 9.134], [2.062, 2.992, 5.512], [9.553, 6.292, 5.922], [6.739, 4.906, 8.321], [4.602, 10.347, 5.957], [10.162, 10.208, 6.39], [0.714, 2.523, 7.7], [4.682, 3.587, 5.076], [3.867, 2.398, 7.418], [10.14, 6.929, 11.523], [2.129, 1.276, 12.069], [0.279, 1.008, 5.592], [9.027, 2.469, 9.082], [8.462, 8.61, 9.199], [3.622, 2.554, 5.799], [1.402, 7.722, 9.814], [4.85, 1.632, 11.622], [6.959, 8.778, 11.561], [6.201, 0.14, 6.124], [4.479, 6.776, 8.791], [0.277, 8.288, 10.852], [0.475, 1.204, 10.139], [4.22, 1.172, 8.444], [3.192, 1.024, 9.68], [7.399, 4.626, 5.188], [4.439, 8.884, 5.25], [8.222, 4.952, 7.635], [5.248, 6.187, 5.153], [5.688, 1.369, 9.152], [1.017, 6.368, 7.629], [5.783, 4.693, 5.571], [9.318, 7.638, 8.257], [0.733, 7.261, 17.112], [-0.048, 5.305, 11.399], [3.733, 9.793, 11.647], [3.47, 0.838, 11.28], [9.952, 0.936, 12.558], [8.778, 4.847, 6.088], [6.628, 10.252, 11.009], [7.301, 9.563, 6.627], [8.658, 9.953, 5.848], [0.651, 4.849, 12.782], [3.179, 7.374, 12.395], [10.303, 7.266, 7.013], [7.448, 2.164, 11.154], [10.142, 0.188, 7.944], [4.367, 7.405, 7.318], [8.239, 3.264, 10.262], [7.586, 9.566, 8.23], [0.325, 8.695, 6.359], [10.347, 1.604, 8.711], [0.586, 2.57, 6.084], [9.159, 4.324, 11.095], [6.732, 8.081, 6.225], [9.612, 9.208, 10.165], [4.29, 7.95, 9.88], [7.726, 8.755, 20.672], [4.227, 6.032, 20.871], [0.728, 7.506, 22.257], [7.622, 2.315, 16.738], [2.469, 1.11, 22.681], [9.474, -0.33, 21.151], [4.22, 3.503, 20.674], [9.474, 4.919, 21.158], [4.582, 2.2, 16.704], [4.229, 7.505, 22.261], [9.214, 7.429, 18.588], [5.066, 7.26, 14.648], [5.975, -0.332, 21.158], [1.63, 8.498, 14.482], [5.973, 1.108, 22.686], [5.816, 7.37, 18.436], [9.477, 8.801, 22.624], [0.725, 6.032, 20.869], [9.295, 0.507, 15.148], [5.718, 6.303, 16.452], [0.724, 0.782, 20.865], [2.494, 2.252, 18.223], [7.721, 2.255, 22.262], [0.946, 4.425, 14.688], [2.473, 4.638, 19.014], [4.279, 4.995, 17.178], [7.517, 8.452, 18.526], [2.958, 0.348, 14.862], [0.721, 2.254, 22.258], [5.98, 8.802, 22.634], [6.39, -0.301, 15.046], [0.794, -0.304, 17.057], [2.476, 6.362, 22.681], [3.818, 7.537, 16.735], [5.98, 4.544, 19.098], [9.567, 0.726, 17.364], [7.687, 3.469, 18.604], [0.805, 8.733, 18.536], [9.473, 1.107, 22.682], [2.475, 4.919, 21.156], [7.726, 6.032, 20.87], [4.277, 3.478, 18.504], [0.712, 3.322, 18.564], [7.724, 0.785, 20.869], [-0.902, 5.991, 17.247], [9.578, -0.549, 18.998], [2.479, 8.804, 22.632], [9.478, 6.359, 22.685], [7.389, 7.573, 16.47], [7.818, 3.93, 15.305], [4.232, 8.752, 20.676], [4.225, 0.781, 20.872], [0.376, 2.223, 16.863], [7.728, 7.506, 22.259], [5.974, 4.917, 21.159], [7.797, -0.446, 17.164], [6.26, 4.978, 15.028], [2.474, -0.332, 21.155], [5.964, 3.55, 22.635], [0.731, 8.753, 20.671], [9.534, 4.724, 18.948], [4.221, 2.256, 22.26], [7.708, 4.961, 17.18], [2.511, 3.244, 15.484], [4.106, 8.653, 18.56], [7.715, 3.504, 20.677], [5.979, 6.358, 22.686], [0.721, 3.503, 20.675], [2.437, 6.032, 17.374], [9.467, 3.55, 22.632], [2.47, 3.553, 22.632], [0.789, 4.74, 17.057], [2.515, 7.378, 18.887], [3.254, 7.825, 14.501], [2.262, 1.417, 16.176], [7.956, 8.86, 12.828], [9.374, 2.181, 18.795], [9.523, 5.035, 15.269], [4.338, -0.358, 17.044], [2.491, 9.877, 19.058], [9.46, 8.161, 15.008], [0.46, 2.447, 14.388], [5.956, 9.921, 18.974], [6.001, 2.077, 18.741], [2.306, 5.952, 15.163], [7.962, 9.113, 14.914], [8.354, 2.627, 13.918], [5.94, 0.801, 17.112]]}, "run_times": ["melt and quench of 2 cells with the learned potential PET-MAD, 64 runs (160 atoms): 1,976 to 4,891 s each on 4 vCPUs (AMD EPYC, Intel Xeon).", "r²SCAN relaxation, 128 runs (160 atoms): 357 to 4,882 s each on 16 vCPUs (AMD EPYC, Intel Xeon).", "HSE06 single point, 4 runs (160 atoms): 571 to 777 s each on 16 vCPUs (AMD EPYC)."]}